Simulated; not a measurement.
{"molecule": "CuF", "what": "The cross section and rate for the ionisation of copper monofluoride by electrons, with its polarisability, in the gas", "formula": "CuF", "about": "Each species is calculated as one molecule in vacuum, in its lowest form found. Molecules are chosen to fill series, and some have never been made.", "series": ["The ions of MF, in the gas", "The ions of CuX, in the gas"], "method": {"structure": "The lowest form found of the neutral, a singlet, from starts that the learned potential OrbMol-v2 proposed. It was relaxed in ωB97X-D3(BJ), in PySCF.", "cross_section": "The binary-encounter-Bethe (BEB) model of Kim and Rudd (Phys. Rev. A 50, 3954), a formula with no fitted constant, on the binding and kinetic energies of Hartree–Fock orbitals from PySCF 2.15.1. Those are in def2-TZVP. The level with the largest share (98%) of the orbital that ωB97X-D3(BJ)'s ion lacks is moved to ωB97M-V's vertical ionisation energy, as is any that lies above that, and the others keep Hartree–Fock's energies, which are often too deep. The rates depend strongly on those levels, so they're rougher than the peak. It's the total over all the ions that a collision gives, but leaves out excitation followed by autoionisation. Orbitals of like energies are listed together. Atoms beyond Ne have that basis uncontracted, and SBKJC core potentials, after Huo and Kim (Chem. Phys. Lett. 319, 576). Ionisation from those cores is left out.", "on_G₀W₀'s_levels": "The same sum, on ωB97X-D3(BJ)'s orbitals in that basis, with their binding energies from PySCF's G₀W₀ (density-fitted, by analytic continuation), and with no level moved. Each estimates a band of the photoelectron spectrum, without spin–orbit coupling, though beyond about 20 eV a real band often breaks up into satellites. Levels that DFT puts deeper than 40 eV only keep DFT's energies, and are marked so. A level's make-up is Löwdin's, in the free atoms' orbitals.", "dipole_and_polarisability": "ωB97M-V without its VV10 term, in PySCF, with all electrons in x2c-TZVPPall and diffuse functions. The polarisability is the electronic part alone, from the dipole in small static fields."}, "checks_against_measurements": ["On 1 measured peak cross section of a transition metal's compound, BEB on Hartree–Fock's levels is off by 0.30 Å² (2.0%), but that is too few to judge. BEB on G₀W₀'s levels is off by 9.7%.", "The rates, and the cross sections away from the peak, aren't checked.", "On 23 measured first photoelectron bands of transition metals' compounds (mostly closed shells), G₀W₀ is off by a mean of 0.25 eV (2.6%) and at most 0.7 eV, which passes the limit of 5% that was set beforehand. Their deeper levels aren't checked.", "On 16 measured polarisabilities (of hydrides, halides, three metallocenes and OsO4), ωB97M-V is off by a mean of 0.31 Å³ (3.6%), which passes the limit of 6% that was set beforehand, as do its trends. It had no case like this one, so this counts as unchecked."], "doubts": ["Some of these results are doubtful; see the notes after them."], "vertical_ionisation_energy_eV": {"ωB97M-V": 10.45, "PBE0-D3(BJ)": 10.37, "r²SCAN-D4": 10.37, "B2GP-PLYP-D3(BJ)": 11.1, "CCSD(T)": 10.68}, "Hartree–Fock_orbitals_[binding_eV,kinetic_eV,electrons]": [[11.8, 168.4, 2, "moved to the ionisation energy"], [12.6, 147.6, 4], [14.2, 254.9, 4], [14.9, 190.2, 4], [15.3, 154.0, 2], [37.9, 105.5, 2], [92.6, 137.0, 6], [141.2, 72.0, 2], [711.0, 1013.4, 2]], "BEB_cross_section_Å²": {"12 eV": 0.053, "15 eV": 0.309, "20 eV": 1.07, "30 eV": 2.22, "50 eV": 3.45, "70 eV": 4.03, "100 eV": 4.38, "200 eV": 4.34, "500 eV": 3.19, "1000 eV": 2.15}, "its_peak": {"eV": 136, "Å²": 4.48}, "BEB_rate_coefficient_for_Maxwellian_electrons_m³_per_s": {"kT = 2 eV": {"value": 4.8e-17, "with_the_methods'_highest_and_lowest_ionisation_energies": [4e-17, 5e-17]}, "kT = 3 eV": {"value": 4.8e-16, "with_the_methods'_highest_and_lowest_ionisation_energies": [4.3e-16, 4.9e-16]}, "kT = 5 eV": {"value": 3.7e-15, "with_the_methods'_highest_and_lowest_ionisation_energies": [3.5e-15, 3.7e-15]}, "kT = 10 eV": {"value": 2.2e-14, "with_the_methods'_highest_and_lowest_ionisation_energies": [2.1e-14, 2.2e-14]}}, "on_G₀W₀'s_levels": {"G₀W₀_levels_[binding_eV,kinetic_eV,electrons,make-up]": [[10.2, 185.9, 2, "62% Cu 3d, 22% F 2p"], [10.7, 194.5, 4, "55% Cu 3d, 44% F 2p"], [11.4, 258.4, 4, "100% Cu 3d"], [12.8, 147.6, 4, "55% F 2p, 45% Cu 3d"], [13.4, 127.0, 2, "68% F 2p, 29% Cu 3d"], [33.1, 107.0, 2, "96% F 2s"], [79.3, 136.8, 6, "100% Cu 3p", "DFT's"], [123.1, 71.8, 2, "100% Cu 3s", "DFT's"], [670.5, 1012.9, 2, "100% F 1s", "DFT's"]], "BEB_cross_section_Å²": {"12 eV": 0.162, "15 eV": 0.72, "20 eV": 1.68, "30 eV": 3.01, "50 eV": 4.41, "70 eV": 5.03, "100 eV": 5.41, "200 eV": 5.26, "500 eV": 3.83, "1000 eV": 2.57}, "its_peak": {"eV": 129, "Å²": 5.49}, "BEB_rate_coefficient_for_Maxwellian_electrons_m³_per_s": {"kT = 2 eV": 1e-16, "kT = 3 eV": 9e-16, "kT = 5 eV": 6e-15, "kT = 10 eV": 3.1e-14}, "agreement": "Its first level, at 10.15 eV, is 3% below ωB97M-V's vertical ionisation energy without its spin–orbit shift. Its peak is 22% above that on Hartree–Fock's levels, and its rate at kT = 3 eV is 87% above theirs."}, "in_ωB97M-V": {"dipole_moment_D": 5.33, "mean_polarisability_Å³": 3.27}, "atoms_in_ωB97X-D3(BJ)_Å": "Cu 0.000 0.000 0.000; F -0.003 0.636 1.656", "notes_on_the_results": {"doubts": ["ωB97M-V's vertical ionisation energy is 0.45 eV (4%) below the measured value that our check had for this molecule. CCSD(T) is within 0.22 eV of it.", "The double hybrid lies 0.65 eV outside the other functionals' range for the vertical ionisation energy. Either side may be wrong, as where one determinant describes a species badly."]}, "run_times": ["ωB97X-D3(BJ) relaxations of a neutral species, with its vibrations, and its single points in four functionals and with spin–orbit coupling, and its ions at that structure, its Hartree–Fock orbitals and its dipole in small fields, in PySCF (2 atoms): 63 s on 4 vCPUs (Intel Xeon).", "ωB97X-D3(BJ) single points of a neutral and its cation, with the neutral's Hartree–Fock orbitals and G0W0 levels, in PySCF (2 atoms): 21 s on 4 vCPUs (Intel Xeon)."]}